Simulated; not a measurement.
{"formula": "Ir2ZrIn", "space_group": "I4/mmm", "property": "phonon-limited electrical resistivity", "method": {"name": "Harmonic phonons and their coupling to the electrons by linear response in PBEsol, with spin–orbit coupling, and then the Boltzmann equation, whose result our own script scales to the converged plasma energy", "program": "dft", "known_error": "In our tests on 16 heavy metals it gave 0.6 to 1.3 times the measured resistivities, and typically 0.85 times."}, "notes": ["The mesh of phonons stands for a supercell 11 Å wide. The electrons' smearing of 0.4 eV, with which the phonons were calculated, can hide a weak charge-density wave. For the sums over the Fermi surface, the phonons and their coupling were interpolated onto a much denser mesh.", "The resistivity that is given without an axis is the inverse of the conductivity's mean over directions, the mean free path is a mean too, and the plasma energy a root mean square.", "In our tests on 19 superconductors, which were without spin–orbit coupling, λ in PBEsol missed the value inferred from experiment by a factor of 1.4 on average.", "It's in PBEsol since we don't run r²SCAN's linear response with spin–orbit coupling."], "caution": "Some of these results are doubtful; see the notes after them.", "structure": {"cell": {"a": 4.329, "c": 7.295}, "sites": [["Ir", "4d", 0, 0.5, 0.25], ["Zr", "2a", 0, 0, 0], ["In", "2b", 0, 0, 0.5]], "relaxed_in": "r²SCAN", "starting_structure": "a calculated one from the Open Quantum Materials Database"}, "values": {"resistivity_300K_microohm_cm": 9.6, "resistivity_by_axis_300K_microohm_cm": {"a": 40, "c": 3.8}, "resistivity_rise_300K_percent_per_K": 0.35, "resistivity_77K_microohm_cm": 1.8, "resistivity_of_8nm_wire_along_best_of_three_axes_300K_microohm_cm": 6.4, "current_weighted_mean_free_path_300K_nm": 16, "drude_lifetime_300K_fs": 20, "electronic_thermal_conductivity_by_wiedemann_franz_300K_W_per_m_K": 76, "plasma_energy_eV": 5.0, "plasma_energy_by_axis_eV": {"a": 2.4, "c": 8.1}, "root_mean_square_fermi_speed_1e6_m_per_s": 0.78, "states_of_both_spins_at_fermi_level_per_eV_per_atom": 0.27, "electron_phonon_coupling_lambda": 0.19, "transport_electron_phonon_coupling": 0.21, "phonon_energy_below_which_half_of_the_transport_coupling_lies_meV": 13, "phonon_energy_below_which_half_of_the_resistivity_at_77K_lies_meV": 12}, "ground_state": {"method": "r²SCAN", "program": "dft", "energy_above_hull_meV_per_atom": 0, "magnetic_order": "none"}, "notes_on_the_results": {"notes": ["The values aren't for the structure given, but for the one to which it relaxes again in PBEsol without spin–orbit coupling, where its volume is 1.8% smaller.", "In μΩ cm, the resistivity is 1207 times the transport coupling, λ_tr, over the square of the plasma energy in eV, times 0.97 for how fully 300 K excites the phonons, and times 0.99 for the rest: the current favours the states that scatter least, and the bands change within kT of the Fermi level. The rise with temperature and the value at 77 K are by Ziman's formula, which at 77 K lay 10 to 80% above the full Boltzmann equation in our tests.", "The wire is a square one along c, the best of three directions at right angles, whose walls scatter every electron diffusely. Wires in other directions may differ: in our two tests on cubic metals, they gave up to 7% more in NiAl, and about twice as much in ReO₃.", "The mean free path isn't scaled to the converged plasma energy, and its convergence with the mesh for the Fermi surface wasn't checked. With an eighth of the points on the mesh for the Fermi surface, the resistivity comes out 2% lower, and changes by up to 3% along single directions, and the wire's differs by 1%. The full mesh's density of states is within 3% of the converged one. The phonons' own mesh wasn't refined. At q = (0.5, 0, 0.5) in the reciprocal axes of the cell that is given, where a distortion would double the primitive cell, the phonons are merely interpolated, so an instability there could be missed."]}, "run_times": {"this_property": ["PBEsol single point (4 atoms, 128 k-points): 6 s on 4 vCPUs (Intel Xeon).", "PBEsol relaxation (4 atoms, 600 k-points, 5 steps): 12 s on 4 vCPUs (Intel Xeon).", "PBEsol relaxation (4 atoms, 3,456 k-points, 5 steps): 9 s on 16 vCPUs (Intel Xeon).", "PBEsol+SOC DFPT electron–phonon coupling with its ground state, Boltzmann resistivity and Eliashberg equations (4 atoms, 432 k-points, 16-point q-mesh, 8,192-point fine k- and q-mesh): 5.7 h on 60 vCPUs (Intel Xeon).", "Together these used 341 vCPU-hours."]}}